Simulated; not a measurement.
{"subject": "Diffusion of one Bi adatom on W(211)", "series": ["Adatoms on W(211), in which the adatom changes", "Bi adatoms on metals' bcc (211) faces, in which the substrate's metal changes"], "substrate": "The cell has W₈₄ and one adatom, in 10.93 × 13.38 Å at 90°, and is 23.1 Å high. It was cut from the bcc crystal (a = 3.154 Å in PBEsol), with close-packed rows along x, and its lowest 36 atoms are held. The clean slab was relaxed in each semilocal method, also from one random shake, which found nothing lower by over 0.02 eV. No other reconstruction was tried, whatever the real face does.", "method": {"PBEsol": "Plane-wave PAW in the DFT code, with a cutoff of 420 eV (the middle of a smooth one), 3 × 3 k-points centred on Γ, Gaussian smearing of 0.15 eV extrapolated to zero, and a dipole correction. Sites and saddles were run without spin, unless a test of each found a lower magnetic state. Each site and saddle is converged to 0.03 eV/Å on DFT's own forces, and each saddle's DFT curvature along its path is negative or nearly zero, unless a doubt says otherwise. Forces had an SCF tolerance of 1e-6 eV an atom, which is looser than the default. Each energy had the default, and the program's search for lower electronic states. In a magnetic slab that search keeps the order of the slab's moments.", "r²SCAN+rVV10": "Converged in the same way at its own lattice constant (+0.2%), with a cutoff of 450 eV. Its points began at PBEsol's, and it had no search of its own for other sites or paths.", "RPBE": "Converged in the same way at its own lattice constant (+1.4%), with a cutoff of 420 eV. Its points began at PBEsol's, and it had no search of its own for other sites or paths.", "search": "The learned potential PET-MAD-S v1.6.0, corrected to this case's 16 PBEsol points, proposed the structures. From 9 unlike places it found 1 site and traced 2 paths between sites, and 4 exchanges with one surface atom, of which DFT followed the lowest if it came within about 0.6 eV of the hops. Every energy here is DFT's, but which sites a saddle joins, and the stability of each point in other directions, rest on that corrected potential. An exchange that DFT didn't follow can still end far below the adatom's lowest site.", "left_out": "The energies have no zero-point or thermal part, and no spin–orbit coupling. The cell is neutral, and the surface has no defects but those named."}, "known_errors": ["Against 87 measured barriers on flat faces, mostly of metals, r²SCAN+rVV10's median error is 26% (0.08 eV), more often too high than too low, which misses our mark of 20%. Between cases that share an adatom or a substrate and differ by over 0.1 eV, it has the right order in 169 of 186 pairs, with a mean error of 47% of the mean difference. The measurements have errors too, and those of different laboratories sometimes differ severalfold. On the 67 that all three have, the median errors are 25% in r²SCAN+rVV10, 26% in PBEsol and 19% in RPBE.", "Against 26 measured adsorption energies of metal atoms, nearly all on metals, r²SCAN+rVV10's median error is 26% (0.53 eV; always guessing the measured median gives 15%), and it binds too strongly in 21. That misses our mark of 10%.", "A harder search from other starts, begun on another potential, was made for 24 random cases of this sort. It changed none of 31 barriers by over 0.03 eV, and 2 more had a value in only one of the searches. Rearranged structures are only met by chance, and it met one over 0.1 eV below the usual search's lowest in 1 of those cases. In one its lowest site was 1.6 eV (20%) higher.", "In 15 random cases on flat metals, two more layers with a finer k-mesh and more vacuum changed barriers by a mean of 0.01 eV (2% of their mean size) and at most 0.03 eV, and adsorption energies by a mean of 0.04 eV (1% or less of their mean size) and at most 0.14 eV. In 1 case the larger cell gave no barrier. In one more the two cells' lowest sites were unlike structures, 2.8 eV apart.", "In 11 random cases on flat metals, a wider cell changed barriers by a mean of 0.01 eV (3% of their mean size) and at most 0.07 eV, and adsorption energies by a mean of 0.04 eV (1% of their mean size) and at most 0.11 eV. In one more the two cells' lowest sites were unlike structures, 1.1 eV apart."], "meanings": "An adsorption energy is from the clean slab and the free atom, and is negative where the atom binds. A barrier for hopping is the highest saddle on the lowest route that was found from the adatom's lowest site to a copy of it, less that site's energy. A structure counts as rearranged, and not as a site, if an atom of the slab has left its place, or if the adatom lies over 2 Å below where it would touch the slab from above (by covalent radii).", "doubts": ["Some of these results are doubtful; see the notes after them."], "energies_eV": {"barrier for hopping, in the easiest direction": {"PBEsol": 0.331, "r²SCAN+rVV10": 0.355, "RPBE": 0.286}, "barrier for hopping, in any other direction": {"PBEsol": 1.362, "r²SCAN+rVV10": 1.326, "RPBE": 1.112}, "adsorption energy": {"PBEsol": -5.095, "r²SCAN+rVV10": -4.854, "RPBE": -4.101}}, "agreement_between_methods": ["The barrier for hopping spans 0.069 eV among these 3 methods, or 21% of their mean size.", "The adsorption energy spans 0.994 eV among these 3 methods, or 21% of their mean size.", "They agree on the sign of each energy that more than one of them gives."], "rates_per_second": {"about": "At 25, 100, 250 and 400 °C, for crossing one copy of that saddle from the site that its barrier counts from, by transition-state theory with no tunnelling or recrossing. Every method takes PBEsol's prefactors, which treat the adatom alone, on a held slab, as a quantum harmonic oscillator. The prefactors haven't been checked against measurements, and an error of 0.1 eV in a barrier changes a rate 49-fold at 25 °C and 5.6-fold at 400 °C.", "hopping, in the easiest direction": {"prefactor": "1.1e12, 1.1e12, 1.0e12, 1.0e12 (from vibrations of 1.1, 2.2 and 3.1 THz at the site, and 2.3 and 3.1 THz across the saddle)", "PBEsol": "2.7e6, 3.6e7, 6.8e8, 3.5e9", "r²SCAN+rVV10": "1.0e6, 1.7e7, 4.0e8, 2.3e9", "RPBE": "1.5e7, 1.4e8, 1.8e9, 7.6e9", "fastest_over_slowest": "15, 8.5, 4.6, 3.3"}, "hopping, in any other direction": {"prefactor": "1.2e12, 1.2e12, 1.2e12, 1.2e12 (from vibrations of 1.1, 2.2 and 3.1 THz at the site, and 1.7 and 3.7 THz across the saddle)", "PBEsol": "1.1e-11, 4.7e-7, 8.9e-2, 7.4e1", "r²SCAN+rVV10": "4.5e-11, 1.4e-6, 2.0e-1, 1.4e2", "RPBE": "1.9e-7, 1.1e-3, 2.3e1, 5.5e3", "fastest_over_slowest": "1.7e4, 2.4e3, 2.6e2, 74"}}, "routes_in_PBEsol": {"barrier for hopping, in the easiest direction": "The route runs along the close-packed rows. On the corrected potential the route has 1 move, of 2.7 Å, and advances by (-2.7, 0.0) Å.", "barrier for hopping, in any other direction": "The route runs across the close-packed rows. On the corrected potential the route has 1 move, of 4.5 Å, and advances by (0.0, -4.5) Å."}, "sites_and_saddles_in_PBEsol": {"lowest site": {"nearest_neighbours_A": "1 W at 2.91, 2 W at 2.94, 2 W at 3.25, 1 W at 3.28", "height_over_the_clean_slab's_outermost_atom_A": 1.61, "most_displaced_atom_of_the_slab": "W, by 0.09 Å", "adatom's_Bader_charge_e": -0.21, "adatom's_Hirshfeld_moment_muB": 0.0, "change_in_the_work_function_eV": -0.01, "atoms_around_the_adatom_A": "Bi 0.00 0.00 0.00; W 0.85 0.00 -2.78; W -0.97 2.26 -1.61; W -0.97 -2.26 -1.61; W 1.81 -2.19 -1.58; W 1.81 2.19 -1.58; W -1.92 0.00 -2.66"}, "saddle of the hop in the easiest direction": {"energy_over_the_lowest_site_eV": 0.331, "nearest_neighbours_A": "2 W at 2.87, 1 W at 2.92", "height_over_the_clean_slab's_outermost_atom_A": 1.72, "most_displaced_atom_of_the_slab": "W, by 0.06 Å", "adatom's_Bader_charge_e": -0.15, "adatom's_Hirshfeld_moment_muB": 0.0, "change_in_the_work_function_eV": 0.0, "adatom's_rough_share_of_the_motion_along_the_path": 0.97, "atoms_around_the_adatom_A": "Bi 0.00 0.00 0.00; W 0.53 2.25 -1.71; W 0.53 -2.25 -1.71; W -0.46 0.00 -2.88; W -2.21 -2.22 -1.71; W -2.21 2.22 -1.71; W 2.27 0.00 -2.83"}, "saddle of the hop in another direction": {"energy_over_the_lowest_site_eV": 1.362, "nearest_neighbours_A": "1 W at 2.75, 1 W at 2.78", "height_over_the_clean_slab's_outermost_atom_A": 2.43, "most_displaced_atom_of_the_slab": "W, by 0.05 Å", "adatom's_Bader_charge_e": -0.19, "adatom's_Hirshfeld_moment_muB": 0.0, "change_in_the_work_function_eV": 0.05, "adatom's_rough_share_of_the_motion_along_the_path": 0.99, "atoms_around_the_adatom_A": "Bi 0.00 0.00 0.00; W 1.37 0.00 -2.39; W -1.41 0.00 -2.39; W 0.35 2.22 -3.53; W 0.35 -2.22 -3.53; W 4.06 0.00 -2.44; W -4.10 0.00 -2.42"}}, "clean_surface": {"work_function_eV": {"PBEsol": 4.35, "r²SCAN+rVV10": 4.4, "RPBE": 4.12}, "top_layer's_d_band_centre_from_the_Fermi_level_eV": {"PBEsol": {"W": -0.02}}, "largest_Hirshfeld_moment_of_an_atom_muB": {"PBEsol": 0.0, "r²SCAN+rVV10": 0.44, "RPBE": 0.0}}, "free_atom": {"moment_muB": {"PBEsol": 3.0, "r²SCAN+rVV10": 3.0, "RPBE": 3.0}}, "notes_on_the_results": {"doubts": ["For the lowest site and clean slab, the program warned in r²SCAN+rVV10 that it couldn't confirm the electronic state as the lowest.", "The clean slab is magnetic in r²SCAN+rVV10 (up to 0.44 μB on an atom), but not in PBEsol and RPBE. That magnetism may be an error of the functional, which its values then carry."]}, "run_times": ["r²SCAN+rVV10 relaxation of a bulk metal in the DFT code (1 atoms): 9 s on 8 vCPUs (AMD EPYC).", "r²SCAN+rVV10 relaxation of a clean slab (84 atoms): 4,214 s on 16 vCPUs (AMD EPYC).", "PBEsol relaxation of a bulk metal in the DFT code (1 atoms): 8 s on 8 vCPUs (AMD EPYC).", "PBEsol relaxation of a clean slab, 2 runs (84 atoms): 179 to 301 s each on 16 vCPUs (AMD EPYC).", "search for sites and paths on the learned potential PET-MAD-S v1.6.0 (85 atoms): 170 s on 8 vCPUs (Intel Xeon).", "PBEsol single points that steer the search in the DFT code, 3 runs (85 atoms): 10 to 22 s each on one H100.", "search for sites and paths on the learned potential PET-MAD-S v1.6.0, corrected to the DFT points so far, 3 runs (85 atoms): 188 to 354 s each on 8 vCPUs (Intel Xeon).", "PBEsol points that settle a minimum, and its search for lower states, in the DFT code (85 atoms): 36 s on one H100.", "PBEsol points that settle a saddle, and its search for lower states, in the DFT code, 2 runs (85 atoms): 43 to 50 s each on one H100.", "PBEsol single point of a clean slab, with the search for lower states, in the DFT code (84 atoms): 324 s on 16 vCPUs (AMD EPYC).", "PBEsol states of a free atom in the DFT code (1 atoms): 13 s on 8 vCPUs (AMD EPYC).", "PBEsol single points for the adatom's vibrations in the DFT code, 3 runs (85 atoms): 24 to 29 s each on one H100.", "r²SCAN+rVV10 single point of a clean slab, with the search for lower states, in the DFT code (84 atoms): 3,521 s on 16 vCPUs (AMD EPYC).", "r²SCAN+rVV10 states of a free atom in the DFT code (1 atoms): 44 s on 8 vCPUs (AMD EPYC).", "r²SCAN+rVV10 points that settle a minimum, and its search for lower states, in the DFT code (85 atoms): 183 s on one H100.", "r²SCAN+rVV10 points that settle a saddle, and its search for lower states, in the DFT code, 2 runs (85 atoms): 156 to 177 s each on one H100.", "RPBE relaxation of a bulk metal in the DFT code (1 atoms): 7 s on 8 vCPUs (AMD EPYC).", "RPBE relaxation of a clean slab, 2 runs (84 atoms): 270 to 388 s each on 16 vCPUs (AMD EPYC).", "RPBE single point of a clean slab, with the search for lower states, in the DFT code (84 atoms): 469 s on 16 vCPUs (AMD EPYC).", "RPBE states of a free atom in the DFT code (1 atoms): 14 s on 8 vCPUs (AMD EPYC).", "RPBE points that settle a minimum, and its search for lower states, in the DFT code (85 atoms): 40 s on one H100.", "RPBE points that settle a saddle, and its search for lower states, in the DFT code, 2 runs (85 atoms): 45 to 60 s each on one H100."]}